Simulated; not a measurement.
{"formula": "Hf2Ga", "space_group": "I4/mcm", "property": "dilute substitutional solute", "of": {"solute": "Cu"}, "method": {"name": "r²SCAN supercell, relaxed in a fixed cell and corrected for its strain", "program": "dft", "known_error": "In pure non-magnetic metals, plain r²SCAN missed 22 measured heats of solution by 0.13 eV on average and up to 0.5, 32 changes of volume by 0.6 Å³ and up to 3.8, with transition metals' the worst, and 18 bindings with a vacancy by 0.07 eV and up to 0.2, and all three heats at saturation were 0.3 to 0.7 eV too high; no compound was checked."}, "notes": ["One atom of Cu took the place of one of Ga or Hf in a supercell of 48 atoms that repeats every 10.5 Å, and the atoms were relaxed in the fixed cell. Each of two unlike sites was calculated.", "The values leave out spin–orbit coupling."], "structure": {"cell": {"a": 6.682, "c": 5.263}, "sites": [["Hf", "8h", 0.1541, 0.6541, 0], ["Ga", "4a", 0, 0, 0.25]], "relaxed_in": "r²SCAN", "starting_structure": "a measured one from the Crystallography Open Database"}, "values": {"replaces": "Ga", "heat_of_solution_from_its_element_eV": -0.03, "chemical_potential_of_the_replaced_atom_for_that_heat_from_its_element_eV": -1.4, "heat_of_solution_at_saturation_eV": 0.43, "change_of_volume_Å3_per_solute_atom": -3.0}, "ground_state": {"method": "r²SCAN", "program": "dft", "energy_above_hull_meV_per_atom": 0, "magnetic_order": "none"}, "notes_on_the_results": {"notes": ["Its heat of solution on Ga is −0.03 eV, counted from fcc Cu (space group Fm-3m), so dissolving it gives off heat. That is for the growth of the host that favours the solute most, with a chemical potential, counted from the element at 0 K, of −1.40 eV for Ga, in equilibrium with elemental Hf. The heat would be 1.56 eV on Hf, in the growth that favours each. So those differences needn't be site preferences. The Cu prefers the site of Ga to that of Hf by 1.68 eV where the host is grown poorest in Ga, and the site of Ga to that of Hf by 1.42 eV where it is poorest in Hf. At saturation the heat on Ga is 0.43 eV, with chemical potentials, counted from the elements at 0 K, of −0.29 eV for Cu and −1.23 eV for Ga, in equilibrium with solid Hf₂Cu from the Materials Project. The higher the heat at saturation, the less dissolves.", "With the Cu on Ga, relaxing moves the nearest atoms: 2 Ga by 0.02 Å inwards; 8 Hf by 0.01 Å inwards. The Cu stays on the site, and as nearest neighbours has 2 Ga at 2.61 Å and 8 Hf at 2.84 Å. By the cell's stress and the host's bulk modulus, each atom of Cu would shrink the crystal by 3.0 Å³, or 15% of a mean atom's volume. The Cu has next to no moment.", "On Hf the Cu would change the volume by −7.2 Å³, and has 4 Ga at 2.79 Å and 7 Hf at 2.85 to 3.44 Å.", "No site between the atoms was calculated. Each cell was relaxed again after the Cu had been pushed 0.3 Å off its place, so that no symmetry could hold it. That gained no more than 0.02 eV. A lower form may still have been missed. Zero-point motion and the entropy of vibrations are left out."]}, "run_times": {"this_property": ["Choice of a supercell: 4 s on 16 vCPUs (AMD EPYC).", "r²SCAN single point, 3 runs (6 atoms, 1,536 k-points): 16 to 20 s each on 4 vCPUs (AMD EPYC), summing to 54 s.", "r²SCAN single point, 4 runs (48 atoms): from 73 s (3×3×3 k-mesh, spin-polarised) to 3.6 min (192 k-points) on 16 vCPUs (AMD EPYC), summing to 9.0 min.", "r²SCAN relaxation in a fixed cell, 6 runs (48 atoms, 3×3×3 k-mesh): from 37 s (3 steps) to 2.3 min (5 steps) on 16 vCPUs (AMD EPYC), summing to 7.5 min.", "Together these used 4.5 vCPU-hours.", "Its runs, timed or not, include those on the perfect crystal, but not any shared ones behind its elements' energies and its competing phases."]}}